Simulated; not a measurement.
{"formula": "Mg2BiS", "space_group": "R-3m", "property": "relaxed structure and formation energy", "method": {"name": "r²SCAN", "program": "dft", "known_error": "On compounds other than oxides and halides in our tests, it missed measured formation enthalpies by 0.06 eV per atom and volumes by 1.6% on average. Its competing phases and elements may have used any of our builds. Put on one zero, their energies agreed within 0.13 meV per atom in nine of ten, but about one magnetic run in fifty ended in another state."}, "notes": ["A learned potential took the relaxation's first steps, and DFT finished it. No distortion of lower symmetry was looked for, except any that an order of spins or orbitals brings, so the crystal may be unstable against one.", "The values with spin–orbit coupling rest on a further run, with no atom moved. All the others leave it out.", "The hull is built from a list of measured and predicted phases of these elements, in the same method. Most of those were relaxed by a learned potential and then loosely by DFT, which in a few left the potential's cell as it was.", "Without spin–orbit coupling, which lowers free atoms of Tl, Pb, Bi and Po, the cohesive energy is too high.", "The states at the Fermi level are averaged over about 0.1 eV.", "The formation energy is relative to hcp Mg, rhombohedral Bi and orthorhombic S₈.", "Our list of phases has no other structure of this formula, so none was compared."], "values": {"formation_energy_eV_per_atom": -0.866, "energy_above_hull_meV_per_atom": 108, "cohesive_energy_eV_per_atom": 3.03, "band_gap_eV": 0.0, "states_at_fermi_level_per_eV_per_atom": 0.22, "unenhanced_sommerfeld_coefficient_mJ_per_K2_per_mol_of_atoms": 0.51, "density_g_per_cm3": 5.42, "volume_Å3_per_atom": 22.18, "magnetic_order": "none", "formation_energy_with_spin_orbit_eV_per_atom": -0.856, "band_gap_with_spin_orbit_eV": 0.0, "states_at_fermi_level_with_spin_orbit_per_eV_per_atom": 0.23, "dimensions_of_bonding": 3, "is_polar": false, "nearest_neighbours_Å": {"Mg–S": 2.64, "Mg–Bi": 3.03}, "neighbours": {"Mg": "3 S at 2.64 Å and 3 Bi at 3.03 Å", "Bi": "6 Mg at 3.03 Å [octahedron, angles 78 to 102°]", "S": "6 Mg at 2.64 Å [SMg₆ octahedron]"}, "shortest_distances_of_other_pairs_Å": {"Mg–Mg": 3.67, "Bi–Bi": 3.79}, "lowest_mixture_of_other_formulas": [{"formula": "MgS", "space_group": "Fm-3m", "share_of_atoms": 0.5, "formation_energy_eV_per_atom": -1.677, "structure_is_from": "the Materials Project"}, {"formula": "Mg3Bi2", "space_group": "Ia-3", "share_of_atoms": 0.417, "formation_energy_eV_per_atom": -0.324, "structure_is_from": "the Materials Project"}, {"formula": "Bi", "share_of_atoms": 0.083}], "energy_above_that_mixture_meV_per_atom": 108}, "structure": {"cell": {"a": 3.793, "c": 21.359}, "sites": [["Mg", "6c", 0, 0, 0.2355], ["Bi", "3a", 0, 0, 0], ["S", "3b", 0, 0, 0.5]], "relaxed_in": "r²SCAN", "before_relaxation": {"source": "a calculated one from the Alexandria database", "space_group": "R-3m", "cell": {"a": 3.8, "c": 21.815}, "sites": [["Mg", "6c", 0, 0, 0.2346], ["Bi", "3a", 0, 0, 0], ["S", "3b", 0, 0, 0.5]]}}, "notes_on_the_results": {"notes": ["Through its 3 S, Mg shares edges with 3 Mg, and corners with 9 Mg (Mg–S–Mg 92 to 180°). That count leaves out Bi.", "No moments survive from a start with parallel spins."]}, "run_times": {"relaxation_and_ground_state": ["The learned potential PET-MAD, first guess at the structure, which DFT may not use (4 atoms): 16 s on 4 vCPUs (AMD EPYC).", "r²SCAN single point, 3 runs (4 atoms): from 6 s (400 k-points, light settings) to 8 s (400 k-points, spin-polarised, light settings) on 4 vCPUs (AMD EPYC), summing to 22 s.", "r²SCAN relaxation (4 atoms, 500 k-points, 4 steps): 11 s on 4 vCPUs (AMD EPYC).", "r²SCAN relaxation (4 atoms, 2,916 k-points, 4 steps): 10 s on 16 vCPUs (Intel Xeon).", "r²SCAN single point with band energies (4 atoms, 578 k-points, bands at 300 k-points): 11 s on 4 vCPUs (AMD EPYC).", "r²SCAN single point with density of states (4 atoms, 1,728 k-points): 16 s on 4 vCPUs (AMD EPYC).", "r²SCAN+SOC single point with density of states (4 atoms, 1,728 k-points): 13 s on 16 vCPUs (AMD EPYC).", "Together these used 11 vCPU-minutes."]}}